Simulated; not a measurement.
{"formula": "Co2FeSi", "space_group": "Fm-3m", "property": "relaxed structure and ground state", "method": {"name": "PBE+D3", "program": "dft", "in_general": "The crystal is relaxed with density functional theory in a plane-wave PAW code, using PBE+D3, with spin. That is PBE, a GGA functional, with the D3(BJ) correction for dispersion forces. DFT starts from a learned potential's guess (PET-MAD or PET-OMat) where that lies near the starting structure, and from the starting structure too where the guess goes far. A few collinear magnetic orders are tried wherever a moment survives, and the relaxation keeps the starting symmetry unless such an order lowers it. All this is at 0 K, for perfectly ordered crystals, without zero-point energy, spin–orbit coupling or a Hubbard U."}, "structure": {"cell": {"a": 5.566}, "sites": [["Co", "8c", 0.25, 0.25, 0.25], ["Fe", "4a", 0, 0, 0], ["Si", "4b", 0.5, 0.5, 0.5]], "relaxed_in": "PBE+D3", "starting_structure": "a calculated one from the Materials Project", "before_relaxation": {"space_group": "Fm-3m", "cell": {"a": 5.599}, "sites": [["Co", "8c", 0.25, 0.25, 0.25], ["Fe", "4a", 0, 0, 0], ["Si", "4b", 0.5, 0.5, 0.5]]}}, "values": {"volume_Å3_per_atom": 10.78, "density_g_per_cm3": 7.77, "formation_energy_eV_per_atom": -0.41, "band_gap_eV": 0.0, "magnetic_order": "ferromagnetic", "net_spin_moment_μB_per_formula_unit": 5.38, "largest_atomic_spin_moment_μB": 2.73}, "notes_on_the_results": {"notes": ["Relaxed Co₂FeSi: space group Fm-3m, 4 atoms in the primitive cell, 10.78 Å³ per atom, 7.77 g/cm³", "Neighbours: Co has 4 Si at 2.41 Å, 4 Fe at 2.41 Å and 6 Co at 2.78 Å. Fe has 8 Co at 2.41 Å and 6 Si at 2.78 Å. Si has 8 Co at 2.41 Å and 6 Fe at 2.78 Å. The shortest Fe–Fe distance is 3.94 Å and Si–Si 3.94 Å.", "Formation energy: −0.410 eV per atom, from ferromagnetic hcp Co (space group P6_3/mmc), ferromagnetic bcc Fe (space group Im-3m) and Si (space group Fd-3m).", "Magnetism: ferromagnetic, with a net moment of 5.38 μB per formula unit (μ₀M = 1.455 T). The moments within atomic spheres, whose radii are about 0.4 of each atom's shortest bond and so grow with it, are Co 1.34, Fe 2.73 μB.", "This is the lowest state found from nine collinear starts. On the structure relaxed from parallel spins, rougher runs with fewer k-points give the states these energies in meV per Co or Fe atom, by the share of pairs that are opposed: parallel, 0; 1/4 of Co–Fe at 2.41 Å and 1/3 of Co–Co at 2.78 Å (1.0 μB on Co), +82; 1/4 of Co–Fe at 2.41 Å and half of Co–Co at 2.78 Å (0.9 μB on Co), +93. With each relaxed and with the full k-points, the best other state of short period lies 83 meV per Co or Fe atom higher. An order that turns over less often, as with two layers up and two down, or unevenly, as with one spin in four, lies closer to parallel spins, at +69 meV per Co or Fe atom with the full k-points, but isn't counted as the best other state. The list leaves out further states, from +131 up.", "Band gap (PBE+D3): none, so it is a metal. The density of states at the Fermi level, averaged over about 0.1 eV, is 0.81 per eV per atom. Its spin polarisation is 56%, in favour of the minority spin."]}, "run_times": {"this_calculation": ["PBE+D3 single point, 10 runs: from 5 s (4 atoms, 6×6×6 k-mesh, spin-polarised) to 62 s (16 atoms, 256 k-points, spin-polarised, light settings) on 4 vCPUs, summing to 2.3 min.", "PBE+D3 single point (16 atoms, 540 k-points, spin-polarised): 10 s on 16 vCPUs (AMD EPYC).", "PBE+D3 relaxation, 2 runs (4 atoms, spin-polarised): 8 s (1,024 k-points, 6 steps) and 22 s (17×17×17 k-mesh, 5 steps) on 4 vCPUs (AMD EPYC).", "PBE+D3 relaxation, 5 runs (spin-polarised): from 5 s (8 atoms, 500 k-points, 7 steps) to 14 s (8 atoms, 490 k-points, 9 steps) on 16 vCPUs, summing to 49 s.", "PBE+D3 single point, 3 runs (spin-polarised, light settings): from 5 s (4 atoms, 9×9×9 k-mesh) to 23 s (8 atoms, 512 k-points) on 4 vCPUs (AMD EPYC), summing to 37 s.", "PBE+D3 single point with band energies (4 atoms, 17×17×17 k-mesh, bands at 177 k-points, spin-polarised): 12 s on 4 vCPUs (AMD EPYC).", "s-dftd3, D3 dispersion energies at several volumes (4 atoms): 1 s on 4 vCPUs (Intel Xeon).", "Together these used 30 vCPU-minutes."]}}